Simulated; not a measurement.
{"formula": "C5H6N2NiO6", "space_group": "P-1", "property": "refractive index and optical absorption", "method": {"name": "r²SCAN+U+rVV10 by independent particles, moved to HSE06's gap, without excitons, local fields, phonons or spin–orbit coupling", "program": "dft", "known_error": "We have no test on magnets, and in our tests on 54 other crystals with direct gaps over 1.2 eV, it missed the refractive index measured below the gap by 3% on average."}, "notes": ["In a magnet one shift for all transitions is crude, and those within an ion's own shell, which colour many such crystals, are missing. Local fields would lower the index and the absorption most for light polarised perpendicular to its chains.", "The onsets share the error of HSE06's gap. In our tests on 44 magnetic insulators of 3d metals, HSE06 missed the measured gap, mostly an edge of absorption, by 0.7 eV on average, and was usually too wide.", "Coordinates of k are in the reciprocal axes of the conventional cell.", "The remaining notes are on the crystal's structure and ground state.", "In our tests on oxides of divalent Mn or Ni, the gap in r²SCAN with a U was mostly too narrow, by up to 1.8 eV.", "r²SCAN+U+rVV10 can choose the wrong magnetic order, or give one to a crystal that really has none."], "caution": "The crystal's structure or ground state is in some doubt; see the notes after the results.", "values": {"refractive_index_at_long_wavelengths": 1.71, "electronic_permittivity": 2.94, "refractive_index_at_589_nm": 1.74, "refractive_index_at_589_nm_by_polarisation": {"nearly perpendicular to the ac plane": 1.5, "at 18° from a": 1.84, "at 18° from c": 1.88}, "birefringence_at_long_wavelengths": 0.345, "birefringence_at_589_nm": 0.378, "abbe_number": 32, "onset_of_direct_absorption_at_1_per_μm_eV": 5.11, "onset_above_band_gap_eV": 0.52, "onset_of_direct_absorption_at_10_per_μm_eV": 5.34, "direct_absorption_at_589_nm_per_μm": 0, "efficiency_of_an_ideal_solar_cell_0.5_μm_thick_by_direct_absorption_percent": 0.0}, "structure": {"cell": {"a": 6.808, "b": 7.286, "c": 8.485, "alpha": 106.83, "beta": 90.27, "gamma": 112.69}, "sites": [["Ni", "2i", 0.2086, 0.2174, 0.059], ["C", "2i", 0.1323, 0.2241, 0.7214], ["C", "2i", 0.2235, 0.2352, 0.5649], ["C", "2i", 0.419, 0.2461, 0.3596], ["C", "2i", 0.4199, 0.2366, 0.5214], ["C", "2i", 0.4199, 0.7384, 0.7575], ["O", "2i", 0.0451, 0.7605, 0.2606], ["O", "2i", 0.1202, 0.8892, 0.9967], ["O", "2i", 0.2433, 0.1936, 0.8222], ["O", "2i", 0.2584, 0.524, 0.1096], ["O", "2i", 0.2414, 0.7365, 0.7187], ["O", "2i", 0.476, 0.7273, 0.8969], ["N", "2i", 0.1175, 0.2421, 0.4325], ["N", "2i", 0.2328, 0.2471, 0.3073], ["H", "2i", 0.0316, 0.7568, 0.5809], ["H", "2i", 0.1258, 0.836, 0.0915], ["H", "2i", 0.1766, 0.8218, 0.8968], ["H", "2i", 0.1627, 0.5852, 0.1651], ["H", "2i", 0.3299, 0.6014, 0.0345], ["H", "2i", 0.4558, 0.7653, 0.401]], "relaxed_in": "r²SCAN+U+rVV10 (U = 2.4 eV on Ni)", "starting_structure": "a measured one from the Crystallography Open Database"}, "ground_state": {"method": "r²SCAN+U+rVV10", "program": "dft", "energy_above_hull_meV_per_atom": 140, "magnetic_order": "ferromagnetic", "kind_of_order_is_decided_in_this_method": false}, "notes_on_the_results": {"notes": ["Every transition is moved up by 1.21 eV, which makes the least direct gap 4.60 eV, as in HSE06. That is also its band gap.", "The transition across r²SCAN+U+rVV10's least direct gap, at the zone-boundary point k = (0, 0, 0.5), is weak: its Kane energy 2|p|²/m is 0.06 eV, as a mean over polarisations. The first transition at that point whose mean Kane energy is 1 eV or more lies 0.61 eV higher.", "Direct absorption that is under 1 per μm, but can still matter in a thick piece, begins at the least direct gap of 4.60 eV.", "Some polarisation reaches 1 per μm at 4.64 eV, and at 5.49 eV all of them do, a spread of 0.86 eV. The first polarisation lies nearly perpendicular to the ab plane and the last at 19° from b, 71° apart. In between, the strongest absorption falls back to 1.1 per μm, at 4.96 eV.", "Up to 12 eV, the mean ε₂, smoothed by 0.1 eV, has peaks of 3.9 at 6.3 eV and 2.2 at 9.9 eV.", "The remaining notes are on the crystal's structure and ground state.", "The magnetic order is undecided, since the lowest states are too close to rank with confidence.", "The gap depends on the order: in r²SCAN+U+rVV10 and on the same k-points, another state, with opposed spins and no net moment, has a gap that is 0.21 eV wider."]}, "run_times": {"this_property": ["HSE06 single point with band energies (40 atoms, 18 k-points, bands at 8 k-points, spin-polarised): 40 s on 16 vCPUs (AMD EPYC).", "r²SCAN+U+rVV10 single point with independent-particle optics (40 atoms, 120 k-points, 195 bands, k·p interpolation between the k-points, spin-polarised): 2.1 min on 16 vCPUs (AMD EPYC).", "r²SCAN+U+rVV10 single point with independent-particle optics (40 atoms, 120 k-points, 1 k-point for the optics, 66 empty bands, spin-polarised): 2.1 min on 16 vCPUs (AMD EPYC).", "Together these used 79 vCPU-minutes."]}}